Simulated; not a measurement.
{"material": "HfO2 with La on 12.5% of the cation sites, Ti on 6.25% of the cation sites and compensating vacancies on 3.12% of the O sites, stress-free", "wanted": "its permittivity, stiffness and piezoelectric constants", "series": ["Fluorite oxides with 4 La on cation sites, 2 Ti on cation sites and 2 anion vacancies, in a cell of 32 formula units, stress-free: the host changes", "HfO2 with 4 X on cation sites, 2 Ti on cation sites and 2 anion vacancies, in a cell of 32 formula units, stress-free: the element X changes", "HfO2 with 4 La on cation sites, 2 X on cation sites and 2 anion vacancies, in a cell of 32 formula units, stress-free: the element X changes", "HfO2 with 2n La on cation sites, n Ti on cation sites and n anion vacancies, in a cell of 32 formula units, stress-free: the number n changes"], "method": "Plane-wave PAW DFT in our DFT code, at 0 K, in a neutral periodic cell of 32 formula units, Hf26La4Ti2O62, with a smooth cutoff centred at 570 eV (510 in HSE06). Structures were searched with the learned potential PET-MAD, and relaxed on the forces of r²SCAN+rVV10. The cations are in one fixed quasi-random arrangement. Vacancies and guest anions are on the lowest sites that a search of each stress-free phase found. The search for the tetragonal phase leans against forms in which Hf and Zr lose their eighth bond, so such a form can lie lower. The cell's edges are relaxed and its angles held, but for the monoclinic one. Values in r²SCAN, PBEsol, LDA and HSE06 are each relaxed again in that functional, on its own lattice. Gaps are between the last filled and the first empty level on four k-points that include Γ, after a search for lower electronic states. Optical permittivities and Born charges are by perturbation theory, on k-points that our DFT code refines. The ions' harmonic response, the stiffness and the Berry phases are by finite differences on the k-point (¼, ¼, ¼), and in HSE06 on those four points.", "definitions": "Permittivities are relative and at fixed strain, stiffnesses are at fixed field, and piezoelectric constants are the proper ones. All are those of one domain, with no part from moving walls, hopping defects or a change of phase. Axes 1, 2 and 3 are x, y and z, which lie along or near each cell's a, b and c. In the polar phase a is the long axis, and c points along the polarisation as counted from the fluorite structure. The tetragonal phase has a cell like the fluorite's, and its fourfold axis is that of its largest shift, which is usually a. d33f is along c, with the plane across it clamped. A mean is a third of the trace. The effective polar frequency is that at which one vibration with all the Born charges' strength would give the ions' part of the permittivity. The shifts are means along axis 3, for a field or a strain along it, and linearity is tested only there. Coordinations are Hoppe's effective ones.", "known_errors": ["Mean errors of r²SCAN+rVV10 against measurements at room temperature, with marks that were set beforehand: monoclinic and polar fluorites' static permittivity, 17% on 4 values (mark 25%); bulk yttria-stabilised zirconia's static permittivity, 21% on 4 values (mark 20%) and 44% on 1 change with doping, which misses; doped tetragonal and cubic films' static permittivity, 41% on 6 values (mark 25%), which misses; yttria-stabilised zirconia's optical permittivity, 9% on 1 value (mark 10%).", "For HfO2 and its alloys alone, the sizes were off by these amounts: static permittivity −31 to +145% (8 values).", "For ZrO2 and its alloys alone, the sizes were off by these amounts: static permittivity −11 to +27% (6 values); optical permittivity +9% (1 value).", "Laboratories differ by up to about half on these permittivities. Stiffnesses, piezoelectric constants, strained films and uncompensated vacancies weren't checked against measurements.", "Against denser k-meshes, in one or two doped cells, the semilocal permittivities, stiffnesses and e33 moved by 0.2% at most, and the shears' e by under 2%, but the one k-point splits tetragonal HfO2's two equal principal values by up to 6%.", "In 16 polar cells VASP, along our DFT code's patterns of shifts, differed on average by 2.9% in the ions' part of ε33, 3.7% in e33 and 0.6% in C33.", "In 3 doped hafnias, the standard deviation between two or three quasi-random arrangements was 0 to 2% in the monoclinic phase's mean static permittivity, 1 to 5% in the polar one's, 18 to 39% in the tetragonal one's and 7 to 43% in e33.", "In 5 doped zirconias, the standard deviation between two or three quasi-random arrangements was 0 to 1% in the monoclinic phase's mean static permittivity, 1 to 10% in the polar one's, 2 to 7% in the tetragonal one's and 3 to 32% in e33."], "doubts": ["Some of these results are doubtful; see the notes after them."], "phases": {"polar orthorhombic (Pca2₁)": {"mean_static_permittivity": {"r²SCAN+rVV10": 25.6, "r²SCAN": 25.8, "PBEsol": 27.4, "LDA": 27.8, "HSE06": 24.9}, "static_permittivity_11_22_33": {"r²SCAN+rVV10": [21.8, 26.6, 28.3], "r²SCAN": [21.7, 27.4, 28.4], "PBEsol": [22.9, 28.5, 30.9], "LDA": [24.6, 26.9, 32.0], "HSE06": [20.7, 26.4, 27.6]}, "mean_optical_permittivity": {"r²SCAN+rVV10": 4.75, "r²SCAN": 4.71, "PBEsol": 5.16, "LDA": 5.2, "HSE06": 4.4}, "e33_C_per_m2": {"r²SCAN+rVV10": -0.98, "r²SCAN": -0.99, "PBEsol": -1.08, "LDA": -0.56, "HSE06": -1.08}, "e31_C_per_m2": {"r²SCAN+rVV10": -0.78, "r²SCAN": -1.18, "PBEsol": -0.81, "LDA": 0.51, "HSE06": -1.37}, "e32_C_per_m2": {"r²SCAN+rVV10": -0.55, "r²SCAN": -0.59, "PBEsol": -0.56, "LDA": -0.92, "HSE06": -0.58}, "e15_C_per_m2": {"r²SCAN+rVV10": -0.23, "r²SCAN": -0.32, "PBEsol": -0.22, "LDA": 0.2, "HSE06": -0.31}, "e24_C_per_m2": {"r²SCAN+rVV10": 0.42, "r²SCAN": 0.43, "PBEsol": 0.45, "LDA": 0.57, "HSE06": 0.39}, "d33_pm_per_V": {"r²SCAN+rVV10": -3.0, "r²SCAN": -2.6, "PBEsol": -5.0, "LDA": -0.6, "HSE06": -3.0}, "d31_pm_per_V": {"r²SCAN+rVV10": -2.5, "r²SCAN": -4.5, "PBEsol": -4.4, "LDA": 5.1, "HSE06": -5.6}, "d32_pm_per_V": {"r²SCAN+rVV10": 0.4, "r²SCAN": 0.9, "PBEsol": 1.6, "LDA": -5.6, "HSE06": 1.4}, "d15_pm_per_V": {"r²SCAN+rVV10": -8.3, "r²SCAN": -12.6, "PBEsol": -16.7, "LDA": 3.7, "HSE06": -15.6}, "d24_pm_per_V": {"r²SCAN+rVV10": 4.7, "r²SCAN": 5.0, "PBEsol": 2.8, "LDA": 8.6, "HSE06": 3.8}, "d33f_pm_per_V": {"r²SCAN+rVV10": -3.31, "r²SCAN": -3.17, "PBEsol": -4.85, "LDA": -1.43, "HSE06": -3.45}, "C11_C22_C33_GPa": {"r²SCAN+rVV10": [262, 353, 340], "r²SCAN": [238, 347, 332], "PBEsol": [249, 338, 324], "LDA": [283, 355, 361], "HSE06": [232, 349, 332]}, "C23_C13_C12_GPa": {"r²SCAN+rVV10": [135, 82, 123], "r²SCAN": [130, 71, 115], "PBEsol": [130, 75, 118], "LDA": [147, 101, 148], "HSE06": [126, 64, 109]}, "C44_C55_C66_GPa": {"r²SCAN+rVV10": [73, 39, 82], "r²SCAN": [72, 30, 78], "PBEsol": [66, 26, 76], "LDA": [64, 55, 83], "HSE06": [74, 24, 77]}, "Hill_bulk_and_shear_moduli_GPa": {"r²SCAN+rVV10": [178, 74], "r²SCAN": [167, 68], "PBEsol": [166, 62], "LDA": [196, 77], "HSE06": [162, 65]}, "gap_eV": {"r²SCAN+rVV10": 3.3, "r²SCAN": 3.33, "PBEsol": 2.93, "LDA": 2.92, "HSE06": 4.72}, "lattice_constants_A": {"r²SCAN+rVV10": [5.278, 5.115, 5.108], "r²SCAN": [5.307, 5.124, 5.125], "PBEsol": [5.267, 5.113, 5.103], "LDA": [5.204, 5.076, 5.057], "HSE06": [5.309, 5.123, 5.127]}, "what_explains_them_in_r²SCAN+rVV10": {"volume_per_cation_site_A3": 34.47, "density_g_per_cm3": 9.46, "by_element": {"La": {"coordination": 6.6, "bond_A": 2.411, "bader_charge_e": 2.15, "mean_born_charge_e": 4.32, "shift_against_O_pm_per_MV_per_cm": 1.15, "shift_against_O_pm_per_percent_of_strain": -0.31}, "Hf": {"coordination": 6.3, "bond_A": 2.118, "bader_charge_e": 2.72, "mean_born_charge_e": 5.2, "shift_against_O_pm_per_MV_per_cm": 1.05, "shift_against_O_pm_per_percent_of_strain": -0.85}, "Ti": {"coordination": 5.4, "bond_A": 1.961, "bader_charge_e": 2.33, "mean_born_charge_e": 4.88, "shift_against_O_pm_per_MV_per_cm": 0.94, "shift_against_O_pm_per_percent_of_strain": -0.61}, "O": {"coordination": 3.1, "bond_A": 2.12, "bader_charge_e": -1.35, "mean_born_charge_e": -2.62}}, "largest_shear_stress_that_the_held_shape_leaves_GPa": 0.9, "anions'_mean_polar_shift_A": 0.178, "vacancies'_and_guest_anions'_sites": [{"what": "anion vacancy", "bonded_sites": ["Hf", "Hf", "Hf", "La"], "nearest_dopant_A": 2.2, "nearest_vacancy_A": 6.1}, {"what": "anion vacancy", "bonded_sites": ["Hf", "Hf", "Hf", "La"], "nearest_dopant_A": 2.2, "nearest_vacancy_A": 6.1}], "effective_polar_frequency_per_cm": 271, "ions'_part_of_the_permittivity_33": {"linear": 23.5, "between fields of ±1 MV/cm": 23.6}, "with_the_ions_clamped": {"e33_C_per_m2": 0.43, "C33_GPa": 423}, "ions'_part_of_e33_C_per_m2": {"linear": -1.41, "between strains of ±0.5%": -1.42}}}, "tetragonal (P4₂/nmc)": {"mean_static_permittivity": {"r²SCAN+rVV10": 30.4, "r²SCAN": 28.1, "PBEsol": 30.6, "LDA": 28.8, "HSE06": 25.0}, "static_permittivity's_principal_values": {"r²SCAN+rVV10": [24.0, 26.0, 41.1], "r²SCAN": [24.2, 28.1, 32.0], "PBEsol": [25.7, 27.6, 38.3], "LDA": [24.3, 26.0, 36.3], "HSE06": [22.6, 25.9, 26.4]}, "mean_optical_permittivity": {"r²SCAN+rVV10": 4.77, "r²SCAN": 4.73, "PBEsol": 5.18, "LDA": 5.21, "HSE06": 4.41}, "Hill_bulk_and_shear_moduli_GPa": {"r²SCAN+rVV10": [200, 70]}, "gap_eV": {"r²SCAN+rVV10": 3.53, "r²SCAN": 3.58, "PBEsol": 3.15, "LDA": 3.12, "HSE06": 4.94}, "lattice_constants_A": {"r²SCAN+rVV10": [5.147, 5.176, 5.12], "r²SCAN": [5.169, 5.184, 5.143], "PBEsol": [5.143, 5.166, 5.117], "LDA": [5.095, 5.121, 5.072], "HSE06": [5.157, 5.184, 5.155]}, "share_of_Hf_and_Zr_with_eight_bonds_of_those_that_vacancies_allow": {"r²SCAN+rVV10": 0.31, "r²SCAN": 0.26, "PBEsol": 0.26, "LDA": 0.31, "HSE06": 0.31}, "what_explains_them_in_r²SCAN+rVV10": {"volume_per_cation_site_A3": 34.1, "density_g_per_cm3": 9.563, "by_element": {"La": {"coordination": 7.8, "bond_A": 2.443, "bader_charge_e": 2.15, "mean_born_charge_e": 4.23, "shift_against_O_pm_per_MV_per_cm": 1.09}, "Hf": {"coordination": 6.6, "bond_A": 2.135, "bader_charge_e": 2.72, "mean_born_charge_e": 5.21, "shift_against_O_pm_per_MV_per_cm": 1.15}, "Ti": {"coordination": 4.5, "bond_A": 1.907, "bader_charge_e": 2.32, "mean_born_charge_e": 5.02, "shift_against_O_pm_per_MV_per_cm": 1.31}, "O": {"coordination": 3.2, "bond_A": 2.136, "bader_charge_e": -1.36, "mean_born_charge_e": -2.62}}, "largest_shear_stress_that_the_held_shape_leaves_GPa": 1.4, "anions'_mean_tetragonal_shift_along_a_b_c_A": [0.14, 0.15, 0.01], "vacancies'_and_guest_anions'_sites": [{"what": "anion vacancy", "bonded_sites": ["Hf", "Hf", "Hf", "Ti"], "nearest_dopant_A": 2.4, "nearest_vacancy_A": 5.8}, {"what": "anion vacancy", "bonded_sites": ["Hf", "Hf", "Hf", "Hf"], "nearest_dopant_A": 4.2, "nearest_vacancy_A": 5.8}], "effective_polar_frequency_per_cm": 244, "ions'_part_of_the_permittivity_33": {"linear": 28.4, "between fields of ±1 MV/cm": 28.3}}}, "monoclinic (P2₁/c)": {"mean_static_permittivity": {"r²SCAN+rVV10": 20.6, "r²SCAN": 21.1, "PBEsol": 22.1, "LDA": 20.6, "HSE06": 20.3}, "static_permittivity's_principal_values": {"r²SCAN+rVV10": [16.6, 21.9, 23.2], "r²SCAN": [17.2, 22.6, 23.7], "PBEsol": [17.5, 22.9, 26.0], "LDA": [16.3, 21.2, 24.3], "HSE06": [16.8, 21.6, 22.5]}, "mean_optical_permittivity": {"r²SCAN+rVV10": 4.65, "r²SCAN": 4.61, "PBEsol": 5.04, "LDA": 5.09, "HSE06": 4.3}, "Hill_bulk_and_shear_moduli_GPa": {"r²SCAN+rVV10": [184, 83]}, "gap_eV": {"r²SCAN+rVV10": 3.28, "r²SCAN": 3.29, "PBEsol": 2.9, "LDA": 2.86, "HSE06": 4.66}, "lattice_constants_A": {"r²SCAN+rVV10": [5.324, 5.143, 5.2], "r²SCAN": [5.349, 5.163, 5.205], "PBEsol": [5.322, 5.145, 5.198], "LDA": [5.255, 5.094, 5.171], "HSE06": [5.353, 5.174, 5.2]}, "what_explains_them_in_r²SCAN+rVV10": {"angles_deg": [90.0, 90.0, 98.3], "volume_per_cation_site_A3": 35.22, "density_g_per_cm3": 9.258, "by_element": {"La": {"coordination": 6.3, "bond_A": 2.386, "bader_charge_e": 2.14, "mean_born_charge_e": 4.29, "shift_against_O_pm_per_MV_per_cm": 0.86}, "Hf": {"coordination": 6.5, "bond_A": 2.123, "bader_charge_e": 2.71, "mean_born_charge_e": 5.13, "shift_against_O_pm_per_MV_per_cm": 0.63}, "Ti": {"coordination": 5.3, "bond_A": 1.967, "bader_charge_e": 2.33, "mean_born_charge_e": 5.02, "shift_against_O_pm_per_MV_per_cm": 0.84}, "O": {"coordination": 3.2, "bond_A": 2.122, "bader_charge_e": -1.35, "mean_born_charge_e": -2.59}}, "largest_shear_stress_that_the_held_shape_leaves_GPa": 1.1, "vacancies'_and_guest_anions'_sites": [{"what": "anion vacancy", "bonded_sites": ["Hf", "La", "Ti"], "nearest_dopant_A": 2.0, "nearest_vacancy_A": 8.6}, {"what": "anion vacancy", "bonded_sites": ["Hf", "Hf", "La"], "nearest_dopant_A": 2.1, "nearest_vacancy_A": 8.6}], "effective_polar_frequency_per_cm": 307, "ions'_part_of_the_permittivity_33": {"linear": 17.1, "between fields of ±1 MV/cm": 17.1}}}}, "changes": {"from": "HfO2, stress-free", "the polar phase's mean static permittivity": {"r²SCAN+rVV10": 4.7, "r²SCAN": 4.2, "PBEsol": 5.1, "LDA": 6.7, "HSE06": 4.1, "methods_agree_on_the_sign": "yes"}, "the polar phase's e33, in C/m²": {"r²SCAN+rVV10": 0.42, "r²SCAN": 0.28, "PBEsol": 0.26, "LDA": 0.91, "HSE06": 0.22, "methods_agree_on_the_sign": "yes"}, "the polar phase's d33 with its plane clamped, in pm/V": {"r²SCAN+rVV10": 0.11, "r²SCAN": -0.07, "PBEsol": -1.43, "LDA": 2.21, "HSE06": -0.34, "methods_agree_on_the_sign": "no"}, "the tetragonal phase's mean static permittivity": {"r²SCAN+rVV10": -49.2, "r²SCAN": -94.0, "PBEsol": -54.8, "LDA": -27.4, "HSE06": -56.3, "methods_agree_on_the_sign": "yes"}, "the monoclinic phase's mean static permittivity": {"r²SCAN+rVV10": 3.3, "r²SCAN": 3.5, "PBEsol": 3.9, "LDA": 3.1, "HSE06": 3.3, "methods_agree_on_the_sign": "yes"}}, "r²SCAN+rVV10_structure_of_the_polar_phase": {"cell_A": [[10.556, 0.0, 0.0], [0.0, 10.229, 0.0], [0.0, 0.0, 10.216]], "fractional_positions": {"La": "0.0055 0.9813 0.9854; 0.4963 0.5030 0.4955; 0.4994 0.2515 0.2355; 0.2498 0.5120 0.7638", "Hf": "0.9835 0.0003 0.5005; 0.9767 0.7273 0.7320; 0.0124 0.7553 0.2630; 0.9808 0.4961 0.0086; 0.9808 0.4839 0.5055; 0.0080 0.2595 0.7496; 0.0286 0.2533 0.2526; 0.7656 0.9941 0.7422; 0.7713 0.9929 0.2468; 0.7361 0.7571 0.0080; 0.7391 0.7616 0.5030; 0.7683 0.4856 0.2543; 0.7319 0.2467 0.9948; 0.7354 0.2566 0.4950; 0.4743 0.9879 0.9954; 0.4907 0.9924 0.5028; 0.5197 0.7615 0.2562; 0.5189 0.5207 0.9735; 0.5161 0.2554 0.7475; 0.2665 0.0059 0.7367; 0.2672 0.9860 0.2634; 0.2503 0.7417 0.0176; 0.2297 0.7643 0.5157; 0.2496 0.5132 0.2554; 0.2339 0.2463 0.9943; 0.2350 0.2651 0.5032", "Ti": "0.7614 0.4750 0.7628; 0.5178 0.7664 0.7392", "O": "0.8482 0.8429 0.8602; 0.8849 0.8613 0.6150; 0.8655 0.8582 0.3730; 0.8860 0.8406 0.1262; 0.9173 0.5708 0.8344; 0.8340 0.6090 0.6094; 0.9196 0.5978 0.3458; 0.8284 0.5972 0.0867; 0.8546 0.3482 0.8722; 0.8822 0.3572 0.6272; 0.8709 0.3537 0.3779; 0.9025 0.3624 0.1311; 0.9257 0.0901 0.8013; 0.8173 0.0917 0.5671; 0.9380 0.0918 0.3248; 0.8216 0.0955 0.0782; 0.5936 0.8716 0.8739; 0.6376 0.9020 0.6232; 0.6181 0.8845 0.3813; 0.6384 0.8967 0.1246; 0.6734 0.6143 0.8616; 0.5929 0.6712 0.6142; 0.6713 0.6427 0.3501; 0.5830 0.6589 0.0958; 0.6171 0.3833 0.8635; 0.6519 0.3877 0.6331; 0.6354 0.3844 0.3657; 0.6449 0.3978 0.1076; 0.6790 0.1486 0.8178; 0.5655 0.1639 0.5694; 0.6846 0.1424 0.3295; 0.5714 0.1478 0.0461; 0.3035 0.8980 0.9025; 0.3964 0.8688 0.6479; 0.3619 0.8499 0.3919; 0.3921 0.8524 0.1304; 0.4239 0.6523 0.8487; 0.3320 0.6246 0.5902; 0.4155 0.6060 0.3043; 0.3350 0.5710 0.0698; 0.3833 0.3606 0.9187; 0.3746 0.3452 0.6398; 0.3456 0.3698 0.3697; 0.4255 0.0972 0.8242; 0.3213 0.0915 0.5657; 0.4342 0.0648 0.3276; 0.3293 0.1026 0.0950; 0.1290 0.8853 0.6532; 0.1126 0.8949 0.3865; 0.1486 0.8638 0.1393; 0.1239 0.7072 0.8706; 0.0817 0.6370 0.5959; 0.1681 0.6595 0.3562; 0.0931 0.6158 0.1217; 0.1010 0.3772 0.8932; 0.1235 0.3835 0.6261; 0.1088 0.3955 0.3785; 0.1821 0.3643 0.1417; 0.1657 0.1429 0.8345; 0.0748 0.1521 0.5812; 0.1868 0.1516 0.3363; 0.0793 0.1559 0.0880"}}, "notes_on_the_results": {"doubts": ["In every method the polar cell lies 31 to 33% of the way from the pure phase to the tetragonal phase, so its piezoelectric constants can be far from an undistorted one's.", "The polar phase's softest strain has a modulus of 35 GPa in r²SCAN+rVV10, 28 GPa in r²SCAN, 20 GPa in PBEsol, 53 GPa in LDA and 22 GPa in HSE06, so the constants d that involve it are uncertain.", "The methods disagree widely on the polar phase's e33, in C/m²: from -1.08 to -0.56.", "In every method the tetragonal cell has distorted with the cell's own period, and only 26 to 31% of the Hf and Zr that could have eight bonds keep them. That can halve its permittivity."]}, "run_times": ["one phase's search with PET-MAD, and its r²SCAN+rVV10 relaxations in our DFT code, 6 runs (94 atoms): 616 to 6,031 s each on 8 vCPUs (AMD EPYC, Intel Xeon).", "r²SCAN+rVV10 relaxations and responses to fields and strains, for 3 phases, in our DFT code (94 atoms): 10,211 s on 16 vCPUs (Intel Xeon Platinum 8259CL).", "the phases relaxed again in r²SCAN, in our DFT code, with steps from PET-MAD (94 atoms): 298 s on 8 vCPUs (AMD EPYC 9755).", "r²SCAN relaxations and responses to fields and strains, for 3 phases, in our DFT code (94 atoms): 2,470 s on 16 vCPUs (AMD EPYC).", "the phases relaxed again in PBEsol, in our DFT code, with steps from PET-MAD (94 atoms): 213 s on 8 vCPUs (AMD EPYC 9755).", "PBEsol relaxations and responses to fields and strains, for 3 phases, in our DFT code (94 atoms): 1,448 s on 16 vCPUs (AMD EPYC).", "the phases relaxed again in LDA, in our DFT code, with steps from PET-MAD (94 atoms): 236 s on 8 vCPUs (AMD EPYC).", "LDA relaxations and responses to fields and strains, for 3 phases, in our DFT code (94 atoms): 1,478 s on 16 vCPUs (AMD EPYC).", "HSE06 relaxations and responses to fields and strains, for 3 phases, in our DFT code (94 atoms): 570 s on one H100."]}